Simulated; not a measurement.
{"film": "NbSi2", "face": "NbSi₂(10-12)", "precursor": "Nb(N(CH3)2)5", "co_reactants": ["SiH3CH3"], "about": "A calculated cycle of thermal atomic layer deposition (ALD), in growth on one face of the film itself, so it says nothing of nucleation on another material. Its values are calculated, and use a measurement only where they say so. The precursor and the process may never have been tried, and volatility wasn't calculated. * marks an adsorbed species, (g) a gas and (s) a solid. Formulas show which atoms are joined, and no multiple bonds.", "caveat": "In rev-vdW-DF2's tests of this slab with Cl, CO and an adatom, a finer k-mesh than the energies' moved an energy of adsorption by up to 0.006 eV (0.5%), a wider cell (where the site was the same) by 0.01 eV (1.0%), and more held layers by 0.03 eV (2.5%), where the percentages are of those energies' mean size.", "series": ["Thermal ALD on NbSi₂(10-12) with SiH3CH3, in which the metal's precursor changes", "Thermal ALD on NbSi₂(10-12) from Nb(N(CH3)2)5, in which the co-reactant changes", "Thermal ALD from Nb(N(CH3)2)5 and SiH3CH3, in which the film or its face changes"], "method": {"slab": "The slab was cut from the crystal at rev-vdW-DF2's lattice (a = 4.810, c = 6.607 Å), and is 7.6 Å thick, with its lowest 52% of atoms held and Si outermost. In rev-vdW-DF2 it had the lowest surface energy, by only 1 to 3%, of 24 endings of 6 low-index faces that aren't polar, each in its smallest cell, at chemical potentials midway between those of the film's equilibria with its two neighbouring solids.", "dft": "Plane-wave PAW DFT in our DFT code. Each adsorbed fragment and each step was calculated alone on a slab about 11 to 14 Å wide. Learned potentials proposed poses and paths, and rev-vdW-DF2 gave the structures and the adsorbates' harmonic vibrations. r²SCAN+rVV10, optB88-vdW and RPBE are single points on those. optB88-vdW is close kin to rev-vdW-DF2, so their agreement shows little. RPBE has no dispersion, and can leave a molecule unbound on those structures, which acts as a false barrier to its landing, so its kinetics means little for bulky precursors.", "network": "The steps were listed by rule: the loss of each ligand, the scissions of small fragments, chosen transfers of H and of ligands, and the ways to volatile products. A step outside that list may be faster. A metal complex or silane that any of our cycles doses is taken only in the pose in which it lands, even where a step makes it on the face. Some have a form that is lower by 0.2 to about 2 eV, so such a step can be far too slow. A larger ligand breaks down only by the one or two routes that a rough search with the learned potential PET-MAD found easiest, and takes H in one order. That choice matters: for one Ru precursor, adding other cycles' carbon fragments cut the growth 7 to 600 times, and the precursor's own deposition thousands of times.", "rates": "Harmonic transition-state theory, on the adsorbates' own modes less a saddle's lowest, with those under 50 cm⁻¹ raised to that, and ideal gases with their full entropy. There's no tunnelling, and equivalent paths count once. Diffusion and a molecule's landing in its adsorbed state are assumed to have no barrier. An atom joins or leaves a solid, with no barrier, as a bare adatom. On a flat face a lone one usually lies well above the solid, so the last ligand may leave more easily at a real step or island. A metal atom can also do so with one of the face's O, as at a kink, and in a further run with one halogen. Either can give etching, which may or may not be real. Where DFT's layers of a compound film's own elements, or of Al or Zn, gather into islands, atoms also pass straight between those and the solids, which can speed etching as well as growth, though a step's values are a lone adatom's. Other atoms first have to leave theirs.", "simulation": "Our own mean-field rate equations, with 15 sites a nm² and nothing fitted to measurements, ran from the clean face for up to 100 cycles. Residues can go on building up for thousands, so even a growth that isn't marked as still changing may later fall, or stop. By-products never return, one with a metal, Si or B but no C or H leaves no faster than its vapour pressure in that functional allows (where it isn't also a reactant, and the calculated solids and 100 Pa of O2 can make it up; RPBE's is often many powers of ten above the others', and can give false etching), and the face keeps its structure. In a cycle, residues stay on top and block the face, and a solid that their chemical potentials favour is only noted. The precursor was also run by itself, on the steps that all its cycles on this face share, and once more with its metal's carbides, nitrides, oxides and phosphides free to grow and one atomic layer of the film within reach. Any carbon of its own can also become graphite, with no barrier, in a third such run, and in no other. In those three its own O, and its N except on a nitride, are crowded as its other fragments are. No other solid has a surface of its own, so the model can miss the growth of an oxide that ends a real window. The cycles ended sooner only where they repeated exactly, or were very slow to integrate. Any others are marked as still changing if their deposit varied by over 5% plus 0.005 atoms a nm² in the last 30, unless they swing. A swing's mean can depend on the time steps. The metal and each calculated compound of the film's two elements can grow, with no barrier to nucleation or to mixing, though a bare metal atom reaches a compound only through its pure solid, and one atomic layer of the earlier film can react in each cycle, or in the whole of a reactant's run by itself. Many windows rest on that depth. Si or B that nothing takes up stays adsorbed, so its dose limits itself by assumption. Bare foreign adatoms that are under 1e-20 a site name no solid, unless the face also holds islands of them, or bare carbon chains.", "crowding": "A fragment's binding weakens as in DFT's layers of it, or of one with the same two or more atoms other than H, and steeply beyond the densest, which a small cell can make too sharp for a large ligand. Any other, and NH3, is raised by the layer's spreading pressure times its van der Waals footprint, and if it's volatile by at most its binding. Any attraction in DFT's layers is left out, unless single atoms gather into islands. A gas with a calculated vapour pressure counts as volatile above 1e-4 Pa, a sharp switch that can itself start or stop the growth. Only this cycle's own layers lend their curves, so another cycle on this face may crowd the same fragment differently. A molecule that may lie on top of the layer takes almost no room, so one that evaporates slowly can pile up past a layer. A metal complex's saddle is raised as its reactants are, and any other by the mean of its two sides. There are no hydrogen bonds between unlike species, so NH3 and H2O are hindered too much. In 5678 of our rev-vdW-DF2 calculations of a fragment or a saddle in a layer of another, made after this rule was chosen, the mean rise was 0.52 eV, and 0.80 eV by this rule, whose mean error was 0.50 eV (77% of the rises' mean size). 40% of those layers were of O, CO, Cl or F, and 75% on pure metals. A full layer can jam, since a step's products need their whole size in it, which can give a false lack of growth. Growth can be very sensitive to those sizes: making one residue 7% smaller cut one cycle's a hundredfold, and giving fragments that differ only in H their own sizes, in place of one, moved some onsets by over 200 K, in several functionals alike. The model also assumes that H crowds only H, that bare metal atoms crowd only each other, that a co-reactant's own O, N, halogen, Si, B, Al or Zn species crowd only each other (but for O beside a halide or oxide precursor), and that all the rest crowd each other. In DFT's layers those groups do crowd each other. The assumption stands in for a real layer's defects and for reactions on top of it, so the groups' amounts can add up to more than a real face holds. One further run has a single group. Where a layer was calculated in two cells, and its lone fragment binds more strongly in the wider one than in the narrower, that gain is left out, as is any smaller repulsion."}, "checks_against_measurements": ["This model missed our pass mark against published processes (70% of each outcome right, and temperatures within 50 K, better than guessing their median and 75% in order). So did an earlier version, whose cases guided its changes. It ran at its own doses, on flat faces, and is fitted to no case, but wasn't built blind to any. Growth counted, self-limited or not, at any temperature that the paper tried, unless one foreign solid stayed favoured. The figures are rev-vdW-DF2's. Its new cases are too few for a pass. Of 6 processes that grew the metal, it grew it in 3, but all of those are just old cases with one more dose. In 6 that grew an oxide or a nitride, it grew no metal, but nothing else either. For 7 precursors, its temperatures of decomposition were a mean 219 K from the published ones (42% of the absolute temperature; +162 K with its sign), or 120 K (23%; +40 K) if their carbon can become graphite, against 85 K for guessing their median. Many of the published ones are only upper bounds, and one is disputed. On the old cases, which are no test of the changes, it grew the metal in 19 of the 24 that did (RPBE in 4, and rev-vdW-DF2 in 2 if every adsorbate crowds every other), and wrongly in 3 of the 11 that didn't. It was off by 78 K (16%; +58 K) in 18 lowest reported temperatures of growth, against 47 K for guessing, and by 267 K (50%; +255 K) in 8 of decomposition, or 126 K (24%; +37 K) with graphite, against 86 K. Temperatures outside 50 to 650 °C count as those ends, and without graphite 9 of the 15 precursors didn't decompose below 650 °C. Most of the processes that grew the metal burn the ligands of Ru, Rh or Ir, and none confirms the model's growth from a chloride, or of a silicide or an aluminide.", "Against the tabulated enthalpies of 26 whole reactions of 12 precursors (halides, carbonyls and RuO₄), for each molecule of precursor, the mean absolute error was 1.57 eV (47% of the mean size) in rev-vdW-DF2, 1.59 (47%) in r²SCAN+rVV10, 1.94 (57%) in optB88-vdW and 1.76 (52%) in RPBE. Every one was too far uphill in every method, so the methods' spread doesn't show this error. VASP repeated three of them in all but RPBE, and was a further 0.05 to 0.36 eV uphill (2% to 13% of the error). In rev-vdW-DF2, 93 differences between them of over 0.3 eV (5.1 on average) were 15% off, and 95% had the right sign. So rev-vdW-DF2 missed our pass mark (0.5 eV and 15%). For 3 that burn two precursors' ligands, the mean absolute error was 5.53 eV (8.9% of the mean size) in rev-vdW-DF2, 4.46 (7.1%) in r²SCAN+rVV10, 5.67 (9.1%) in optB88-vdW and 4.88 (7.8%) in RPBE. So rev-vdW-DF2 missed our pass mark (the same).", "Against 15 barriers of small molecules on Ru, Rh, Ir and NiAl, derived from measurements (three are those of functionals that match molecular beams, one of them RPBE), the mean absolute error was 0.41 eV (46% of the mean size) in rev-vdW-DF2, 0.50 (55%) in r²SCAN+rVV10, 0.35 (39%) in optB88-vdW and 0.16 (18%) in RPBE. On average rev-vdW-DF2 put the 7 from the gas 0.56 eV (77%) too low, the 5 splittings on the surface 0.29 eV (31%) too low and the 3 recombinations 0.28 eV (22%) too high. In rev-vdW-DF2, 29 differences between them of over 0.2 eV (0.87 on average) were 58% off, and 86% had the right sign. So rev-vdW-DF2 missed our pass mark (0.2 eV and 25%, with differences under 50% off and 85% right in sign). RPBE met it. Trends between faces are barely tested. No measured case had a halogen, a precursor or a large ligand, or was on Mo or a silicide.", "Against 9 binding energies of H, O and small molecules on Ru, Rh and Ir, derived from measurements, the mean absolute error was 0.33 eV (29% of the mean size) in rev-vdW-DF2, 0.49 (43%) in r²SCAN+rVV10, 0.33 (29%) in optB88-vdW and 0.29 (25%) in RPBE. In rev-vdW-DF2, all of them were too strong. RPBE's error is mostly that of NH₃ and two alkanes, which it binds too weakly or not at all. So rev-vdW-DF2 missed our pass mark (0.2 eV and 25%, with differences under 50% off and 85% right in sign). Trends between faces are barely tested. No measured case had a halogen, a precursor or a large ligand, or was on Mo or a compound."], "this_network": {"fragments": 60, "steps": {"with a saddle": 97}, "layers": 16}, "how_steps_are_given": "All are for the bare face, and count from reactants that lie apart, so crowding changes them. A rate is the constant times each reactant's coverage, and a landing's is for one site at its dose's pressure. The lists of fastest steps rank only scissions, chosen transfers and desorption, and not additions or most other reverse steps, which may be faster.", "cycle": {"simulation": "rev-vdW-DF2's at 400 °C", "outcome": "no growth of NbSi2, with solid SiC favoured", "route": "A closed route for one unit of film, which doesn't run at any useful rate. It's pieced together from the commonest steps in any of that simulation's cycles, with a preference for taking up a co-reactant and for ordinary by-products.", "net": {"reaction": "Nb(N(CH3)2)5(g) + 2 SiH3CH3(g) → NbSi2(s) + 5 CH3NCH2(g) + C2H4(g) + 13/2 H2(g)", "electronic energy, and free energy at 200, 300 and 400 °C with each gas at 1 bar, in eV": {"rev-vdW-DF2": [6.39, -0.98, -2.27, -3.58], "r²SCAN+rVV10": [7.4, 0.02, -1.27, -2.57], "optB88-vdW": [6.94, -0.43, -1.72, -3.03], "RPBE": [4.92, -2.46, -3.75, -5.05]}, "by_other_methods": {"about": "Enthalpy at 298 K, partly from measurement. The gases and the solid's free atoms are in each method, in Gaussians, with rev-vdW-DF2's vibrations. It has no spin–orbit coupling, whose lowering of a heavy atom would put deposition further downhill. No rate or simulation uses it. Against the tabulated enthalpies of 12 reductions of gaseous halides and oxides by H₂, the mean absolute error was 0.46 eV (20% of the mean size) in ωB97M-V, 0.55 (23%) in ωB97M(2) and 0.35 (15%) in CCSD(T). So ωB97M-V missed our pass mark (0.5 eV and 15%). On the 26 reactions by which the slabs' methods were checked, the mean absolute error was 0.72 eV (21% of the mean size) in ωB97M-V, 0.85 (25%) in ωB97M(2) and 0.32 (9.4%) in CCSD(T). On the 3 that burn ligands, the mean absolute error was 1.68 eV (2.7% of the mean size) in ωB97M-V, 1.68 (2.7%) in ωB97M(2) and 0.32 (2.1%) in CCSD(T) (on the 1 that gave a value). No scored case had Rh or Ir.", "enthalpy_at_25_°C_eV": {"CCSD(T)": 4.97, "ωB97M-V": 4.92, "ωB97M(2)": 5.35}}}, "doses": [{"dose": "Nb(N(CH3)2)5", "sum": "Nb(N(CH3)2)5(g) + 2 Si* → NbSi2(s) + 5 CH3NCH2(g) + 5/2 H2(g)", "steps": [{"step": "Nb(N(CH3)2)5(g) → Nb(N(CH3)2)5*", "rev-vdW-DF2": [-0.97, 0.0, 3.7, 3.6, 3.6], "r²SCAN+rVV10": [-1.0, 0.0, 3.7, 3.6, 3.6], "optB88-vdW": [-1.18, 0.0, 3.7, 3.6, 3.6], "RPBE": [0.63, 0.63, -9.2, -7.8, -6.8]}, {"step": "Nb(N(CH3)2)5* → Nb(CH3NCH2)(N(CH3)2)4* + H*", "rev-vdW-DF2": [-0.88, 0.3, 11.5, 11.8, 12.1], "r²SCAN+rVV10": [-1.14, 0.23, 12.2, 12.5, 12.7], "optB88-vdW": [-0.7, 0.35, 10.9, 11.4, 11.8], "RPBE": [0.17, 0.17, 7.7, 7.9, 8.2], "bonds_at_the_saddle": "C–H 1.52 Å", "log10_prefactor": 14.5}, {"step": "Nb(CH3NCH2)(N(CH3)2)4* → Nb(N(CH3)2)4* + CH3NCH2*", "rev-vdW-DF2": [-1.29, 0.74, 5.3, 6.7, 7.6], "r²SCAN+rVV10": [-1.33, 0.64, 6.3, 7.5, 8.3], "optB88-vdW": [-1.24, 0.76, 5.1, 6.5, 7.5], "RPBE": [-1.2, 0.85, 4.1, 5.7, 6.8], "bonds_at_the_saddle": "Nb–C 2.70 Å", "log10_prefactor": 13.1}, {"step": "Nb(N(CH3)2)4* → Nb(N(CH3)2)3* + N(CH3)2*", "rev-vdW-DF2": [-2.06, 0.31, 9.6, 10.2, 10.6], "r²SCAN+rVV10": [-2.14, 0.35, 9.2, 9.9, 10.3], "optB88-vdW": [-1.91, 0.32, 9.5, 10.1, 10.6], "RPBE": [-2.11, 0.43, 8.4, 9.2, 9.7], "bonds_at_the_saddle": "Nb–N 2.94 Å", "log10_prefactor": 12.9}, {"step": "Nb(N(CH3)2)3* → Nb(N(CH3)2)2* + N(CH3)2*", "rev-vdW-DF2": [-0.46, 2.8, 4.6, 5.8], "r²SCAN+rVV10": [-0.51, 0.99, 3.0, 4.7, 6.0], "optB88-vdW": [-0.39, 0.99, 2.9, 4.7, 6.0], "RPBE": [-0.35, 1.14, 1.4, 3.4, 4.8], "bonds_at_the_saddle": "Nb–N 3.99 Å", "log10_prefactor": 13.5}, {"step": "Nb(N(CH3)2)2* → Nb(N(CH3)2)* + N(CH3)2*", "rev-vdW-DF2": [-0.22, 0.57, 8.5, 9.5, 10.2], "r²SCAN+rVV10": [-0.26, 0.65, 7.7, 8.9, 9.7], "optB88-vdW": [-0.18, 0.57, 8.5, 9.6, 10.3], "RPBE": [-0.34, 0.39, 10.4, 11.1, 11.6], "bonds_at_the_saddle": "Nb–N 3.94 Å", "log10_prefactor": 14.6}, {"step": "Nb(N(CH3)2)* → Nb(CH3NCH2)* + H*", "rev-vdW-DF2": [0.17, 1.0, 3.6, 5.2, 6.3], "r²SCAN+rVV10": [0.16, 1.12, 2.3, 4.1, 5.4], "optB88-vdW": [0.19, 1.06, 3.0, 4.7, 5.9], "RPBE": [0.34, 1.16, 1.9, 3.8, 5.1], "bonds_at_the_saddle": "C–H 1.77 Å", "log10_prefactor": 14.0}, {"step": "Nb(CH3NCH2)* → Nb* + CH3NCH2*", "rev-vdW-DF2": [0.29, 1.19, -0.4, 1.7, 3.2], "r²SCAN+rVV10": [0.09, 1.23, -0.9, 1.3, 2.9], "optB88-vdW": [0.29, 1.19, -0.4, 1.7, 3.2], "RPBE": [0.66, 1.71, -6.0, -2.9, -0.7], "bonds_at_the_saddle": "Nb–N 2.58 Å", "log10_prefactor": 12.1}, {"step": "N(CH3)2* → CH3NCH2* + H*", "times": "3", "rev-vdW-DF2": [0.27, 1.36, 0.0, 2.3, 3.9], "r²SCAN+rVV10": [0.28, 1.52, -1.8, 0.8, 2.6], "optB88-vdW": [0.28, 1.45, -1.0, 1.4, 3.1], "RPBE": [0.38, 1.46, -1.1, 1.4, 3.1], "bonds_at_the_saddle": "C–H 1.50 Å", "log10_prefactor": 14.2}, {"step": "CH3NCH2* → CH3NCH2(g)", "times": "5", "rev-vdW-DF2": [1.84, 1.84, -0.5, 2.7, 5.0], "r²SCAN+rVV10": [1.97, 1.97, -1.9, 1.6, 4.0], "optB88-vdW": [1.84, 1.84, -0.5, 2.7, 5.0], "RPBE": [0.87, 0.87, 9.8, 11.3, 12.3], "log10_prefactor": 18.9}, {"step": "2 H* → H2*", "times": "5/2", "note": "Its top is the highest of several saddles.", "rev-vdW-DF2": [0.68, 1.35, -0.7, 1.9, 3.7], "r²SCAN+rVV10": [0.78, 1.51, -2.5, 0.4, 2.5], "optB88-vdW": [0.68, 1.31, -0.3, 2.2, 4.0], "RPBE": [0.61, 1.27, 0.1, 2.6, 4.3], "bonds_at_the_saddle": "H–H 0.77 Å", "log10_prefactor": 13.7}, {"step": "H2* → H2(g)", "times": "5/2", "rev-vdW-DF2": [0.23, 0.23, 13.0, 13.1, 13.1], "r²SCAN+rVV10": [0.3, 0.3, 12.4, 12.8, 13.1], "optB88-vdW": [0.16, 0.16, 13.0, 13.1, 13.1], "RPBE": [0.02, 0.02, 13.0, 13.1, 13.1], "log10_prefactor": 15.1}, {"step": "Nb* → Nb(s)", "reaction_energy_eV": {"rev-vdW-DF2": -0.3, "r²SCAN+rVV10": 0.05, "optB88-vdW": -0.34, "RPBE": -0.16}}, {"step": "1/2 Nb(s) + Si* → 1/2 NbSi2(s)", "times": "2", "reaction_energy_eV": {"rev-vdW-DF2": -0.68, "r²SCAN+rVV10": -0.78, "optB88-vdW": -0.56, "RPBE": -0.66}}]}, {"dose": "SiH3CH3", "sum": "2 SiH3CH3(g) → C2H4(g) + 4 H2(g) + 2 Si*", "steps": [{"step": "SiH3CH3(g) → SiH3CH3*", "times": "2", "rev-vdW-DF2": [-0.85, 0.0, 5.1, 5.0, 5.0], "r²SCAN+rVV10": [-0.91, 0.0, 5.1, 5.0, 5.0], "optB88-vdW": [-0.7, 0.0, 5.1, 5.0, 5.0], "RPBE": [-0.1, 0.0, 2.2, 2.1, 2.1]}, {"step": "SiH3CH3* → SiH2CH3* + H*", "times": "2", "rev-vdW-DF2": [-0.69, 0.03, 13.0, 13.1, 13.1], "r²SCAN+rVV10": [-0.78, 0.03, 13.0, 13.1, 13.1], "optB88-vdW": [-0.6, 0.05, 12.9, 13.0, 13.0], "RPBE": [-0.62, 0.04, 13.0, 13.1, 13.1], "bonds_at_the_saddle": "Si–H 1.96 Å", "log10_prefactor": 13.3}, {"step": "SiH2CH3* → SiHCH3* + H*", "times": "2", "note": "In DFT further bonds parted beyond its top.", "rev-vdW-DF2": [-0.34, 0.06, 13.0, 13.0, 13.0], "r²SCAN+rVV10": [-0.39, 0.05, 13.0, 13.1, 13.1], "optB88-vdW": [-0.35, 0.08, 12.7, 12.8, 12.9], "RPBE": [-0.33, 0.06, 13.0, 13.0, 13.0], "bonds_at_the_saddle": "Si–H 2.02 Å", "log10_prefactor": 13.5}, {"step": "SiHCH3* → SiCH3* + H*", "times": "2", "rev-vdW-DF2": [-0.36, 0.03, 13.0, 13.1, 13.1], "r²SCAN+rVV10": [-0.43, 0.03, 13.0, 13.1, 13.1], "optB88-vdW": [-0.35, 0.06, 12.8, 12.9, 12.9], "RPBE": [-0.35, 0.03, 13.0, 13.1, 13.1], "bonds_at_the_saddle": "Si–H 1.97 Å", "log10_prefactor": 13.4}, {"step": "SiCH3* → CH3* + Si*", "times": "2", "rev-vdW-DF2": [0.23, 1.68, -5.0, -1.9, 0.2], "r²SCAN+rVV10": [0.21, 1.79, -6.2, -2.9, -0.6], "optB88-vdW": [0.18, 1.69, -5.1, -2.0, 0.2], "RPBE": [0.33, 1.82, -6.5, -3.2, -0.9], "bonds_at_the_saddle": "C–Si 2.63 Å", "log10_prefactor": 12.8}, {"step": "CH3* → CH2* + H*", "times": "2", "rev-vdW-DF2": [0.09, 0.91, 4.4, 5.9, 6.9], "r²SCAN+rVV10": [0.06, 0.94, 4.1, 5.6, 6.7], "optB88-vdW": [0.11, 0.94, 4.1, 5.6, 6.7], "RPBE": [0.25, 0.93, 4.2, 5.7, 6.7], "bonds_at_the_saddle": "C–H 1.76 Å", "log10_prefactor": 13.9}, {"step": "CH2* → CH* + H*", "times": "2", "rev-vdW-DF2": [-0.16, 0.54, 8.4, 9.2, 9.8], "r²SCAN+rVV10": [-0.18, 0.64, 7.4, 8.4, 9.1], "optB88-vdW": [-0.17, 0.58, 8.0, 8.9, 9.5], "RPBE": [-0.1, 0.6, 7.8, 8.7, 9.4], "bonds_at_the_saddle": "C–H 1.62 Å", "log10_prefactor": 14.0}, {"step": "2 CH* → C2H2*", "rev-vdW-DF2": [0.37, 1.13, 1.4, 3.5, 5.0], "r²SCAN+rVV10": [0.37, 1.32, -0.6, 1.9, 3.6], "optB88-vdW": [0.4, 1.22, 0.5, 2.7, 4.3], "RPBE": [0.22, 1.16, 1.1, 3.3, 4.8], "bonds_at_the_saddle": "C–C 1.82 Å", "log10_prefactor": 13.4}, {"step": "C2H2* + H* → CH2CH*", "rev-vdW-DF2": [0.1, 0.74, 5.3, 6.7, 7.6], "r²SCAN+rVV10": [0.14, 0.93, 3.2, 5.0, 6.2], "optB88-vdW": [0.12, 0.78, 4.8, 6.3, 7.3], "RPBE": [0.02, 0.8, 4.7, 6.2, 7.2], "bonds_at_the_saddle": "C–H 1.47 Å", "log10_prefactor": 13.2}, {"step": "CH2CH* + H* → C2H4*", "rev-vdW-DF2": [0.17, 1.02, 2.5, 4.3, 5.6], "r²SCAN+rVV10": [0.25, 1.21, 0.4, 2.6, 4.2], "optB88-vdW": [0.12, 1.0, 2.7, 4.5, 5.8], "RPBE": [0.1, 1.0, 2.6, 4.4, 5.7], "bonds_at_the_saddle": "C–H 1.81 Å", "log10_prefactor": 13.3}, {"step": "C2H4* → C2H4(g)", "rev-vdW-DF2": [1.16, 1.16, 5.4, 7.4, 8.8], "r²SCAN+rVV10": [1.36, 1.36, 3.2, 5.7, 7.3], "optB88-vdW": [1.1, 1.1, 6.0, 7.9, 9.3], "RPBE": [0.48, 0.48, 12.6, 13.1, 13.1], "log10_prefactor": 17.6}, {"step": "2 H* → H2*", "times": "4", "values": "as above"}, {"step": "H2* → H2(g)", "times": "4", "values": "as above"}]}]}, "competing_reactions": {"fastest_steps_of_each_reactant_and_ligand": {"Nb(N(CH3)2)5*": [{"step": "Nb(N(CH3)2)5* → Nb(CH3NCH2)(N(CH3)2)4* + H*", "values": "as above"}, {"step": "Nb(N(CH3)2)5* → Nb(N(CH3)2)5(g)", "rev-vdW-DF2": [0.97, 0.97, 8.7, 10.4, 11.5], "r²SCAN+rVV10": [1.0, 1.0, 8.4, 10.1, 11.3], "optB88-vdW": [1.18, 1.18, 6.5, 8.5, 9.9], "RPBE": [-0.63, 0.0, 13.0, 13.1, 13.1], "log10_prefactor": 18.9}, {"step": "Nb(N(CH3)2)5* + H* → Nb(N(CH3)2)4* + HN(CH3)2*", "note": "Its top is the highest of several saddles.", "rev-vdW-DF2": [-1.81, 0.5, 7.2, 8.1, 8.8], "r²SCAN+rVV10": [-2.06, 0.45, 7.7, 8.6, 9.2], "optB88-vdW": [-1.61, 0.53, 6.9, 7.8, 8.5], "RPBE": [-1.13, 0.52, 7.0, 7.9, 8.6], "bonds_at_the_saddle": "Nb–N 2.19 Å, N–H 1.65 Å", "log10_prefactor": 12.5}], "SiH3CH3*": [{"step": "SiH3CH3* → SiH2CH3* + H*", "values": "as above"}, {"step": "SiH3CH3* → SiH3CH3(g)", "rev-vdW-DF2": [0.85, 0.85, 7.8, 9.3, 10.4], "r²SCAN+rVV10": [0.91, 0.91, 7.2, 8.8, 9.9], "optB88-vdW": [0.7, 0.7, 9.4, 10.7, 11.5], "RPBE": [0.1, 0.1, 13.0, 13.1, 13.1], "log10_prefactor": 16.8}, {"step": "SiH3CH3* → SiH3* + CH3*", "rev-vdW-DF2": [-0.4, 1.22, -0.1, 2.1, 3.7], "r²SCAN+rVV10": [-0.5, 1.28, -0.7, 1.6, 3.3], "optB88-vdW": [-0.46, 1.29, -0.8, 1.5, 3.2], "RPBE": [-0.29, 1.31, -1.0, 1.4, 3.0], "bonds_at_the_saddle": "C–Si 2.25 Å", "log10_prefactor": 12.9}], "N(CH3)2*": [{"step": "N(CH3)2* → CH3NCH2* + H*", "values": "as above"}]}, "the_precursor_alone": {"gases_given_off_less_taken_up_per_nm2": {"H2(g)": 6.3, "HCN(g)": 1.1, "Nb(N(CH3)2)5(g)": -0.53, "CH3NCH2(g)": 0.15, "HN(CH3)2(g)": 0.028, "C2H2(g)": 0.0056}, "left_on_each_nm2": {"Si*": 2.0, "N*": 1.3, "CHC*": 1.3, "C2*": 0.61}, "one_of_its_routes": "3/7 NbSi2(s) + Nb(N(CH3)2)5(g) → 2/7 Nb5Si3(s) + 5 CH3NCH2(g) + 5/2 H2(g)", "steps": [{"step": "Nb(N(CH3)2)5(g) → Nb(N(CH3)2)5*", "values": "as above"}, {"step": "Nb(N(CH3)2)5* → Nb(CH3NCH2)(N(CH3)2)4* + H*", "values": "as above"}, {"step": "Nb(CH3NCH2)(N(CH3)2)4* → Nb(N(CH3)2)4* + CH3NCH2*", "values": "as above"}, {"step": "Nb(N(CH3)2)4* → Nb(N(CH3)2)3* + N(CH3)2*", "values": "as above"}, {"step": "Nb(N(CH3)2)3* → Nb(N(CH3)2)2* + N(CH3)2*", "values": "as above"}, {"step": "Nb(N(CH3)2)2* → Nb(N(CH3)2)* + N(CH3)2*", "values": "as above"}, {"step": "Nb(N(CH3)2)* → Nb* + N(CH3)2*", "rev-vdW-DF2": [0.18, 1.05, 0.4, 2.4, 3.8], "r²SCAN+rVV10": [-0.04, 1.16, -0.7, 1.5, 3.0], "optB88-vdW": [0.2, 1.05, 0.4, 2.4, 3.8], "RPBE": [0.62, 1.29, -2.1, 0.3, 2.0], "bonds_at_the_saddle": "Nb–N 3.98 Å", "log10_prefactor": 11.7}, {"step": "N(CH3)2* → CH3NCH2* + H*", "times": "4", "values": "as above"}, {"step": "CH3NCH2* → CH3NCH2(g)", "times": "5", "values": "as above"}, {"step": "2 H* → H2*", "times": "5/2", "values": "as above"}, {"step": "H2* → H2(g)", "times": "5/2", "values": "as above"}, {"step": "Nb* → Nb(s)", "values": "as above"}, {"step": "5/7 NbSi2(s) → 1/7 Nb5Si3(s) + Si*", "times": "2", "reaction_energy_eV": {"rev-vdW-DF2": 0.27, "r²SCAN+rVV10": 0.28, "optB88-vdW": 0.15, "RPBE": 0.23}}, {"step": "1/2 Nb(s) + Si* → 1/2 NbSi2(s)", "times": "2", "values": "as above"}]}, "by_thermodynamics": {"Nb(N(CH3)2)5": {"reaction": "17/4 NbSi2(s) + Nb(N(CH3)2)5(g) → 5/4 Si3N4(s) + 21/4 NbC(s) + 19/4 SiC(s) + 15 H2(g)", "electronic energy, and free energy at 200, 300 and 400 °C with each gas at 1 bar, in eV": {"rev-vdW-DF2": [-7.6, -18.1, -19.61, -21.15], "r²SCAN+rVV10": [-8.09, -18.6, -20.1, -21.64], "optB88-vdW": [-9.09, -19.6, -21.1, -22.64], "RPBE": [-3.12, -13.63, -15.13, -16.67]}}, "SiH3CH3": {"reaction": "SiH3CH3(g) → SiC(s) + 3 H2(g)", "electronic energy, and free energy at 200, 300 and 400 °C with each gas at 1 bar, in eV": {"rev-vdW-DF2": [-0.01, -1.2, -1.38, -1.57], "r²SCAN+rVV10": [0.08, -1.11, -1.29, -1.48], "optB88-vdW": [0.03, -1.17, -1.35, -1.53], "RPBE": [0.6, -0.59, -0.77, -0.96]}}}, "decomposition_in_the_gas": {"method": "Single points in Gaussian bases in our DFT code, on PBE0-D3(BJ) structures, for the single steps that a search with the learned potential OrbMol-v2 found likeliest. Saddles have transition-state theory's rates, and bonds that break without one a ceiling, from rejoining at every collision. Surfaces, chains and routes of several steps aren't counted, and can be far faster. Against 5 measured rates of silanes' and aluminium alkyls' eliminations at high pressure, the rates were off by a mean factor of 18.1 in ωB97M-V, 19.8 in PBE0-D3(BJ) and 86.0 in r²SCAN-D4. So ωB97M-V missed our pass mark (tenfold, with differences under 50% off and 85% right in sign). No transition metal's rate was checked, nor the slowing at low pressure. These rates aren't in the simulation.", "Nb(N(CH3)2)5": {"fastest_at_400_°C": "Nb(N(CH3)2)5 → Nb(N(CH3)2)4 + N(CH3)2", "log10 of a ceiling on the calculated channels' forward rate per second at 200, 300 and 400 °C": {"ωB97M-V": [-1.1, 2.0, 4.5], "PBE0-D3(BJ)": [0.4, 2.9, 5.1], "r²SCAN-D4": [0.0, 2.4, 4.3], "ωB97M(2)": [-1.1, 1.4, 3.3]}}, "SiH3CH3": {"fastest_at_400_°C": "SiH3CH3 → SiHCH3 + H2", "doubts": ["This molecule is one of the check's. At 915 °C and high pressure, ωB97M-V's rate for single molecules is 1.8 times too slow."], "log10 of the calculated channels' forward rate per second at 200, 300 and 400 °C": {"ωB97M-V": [-14.1, -9.2, -5.7], "PBE0-D3(BJ)": [-12.9, -8.2, -4.9], "r²SCAN-D4": [-12.6, -7.9, -4.7], "ωB97M(2)": [-15.1, -10.0, -6.4], "CCSD(T)": [-14.6, -9.5, -6.0]}}}}, "simulated_growth": {"about": "Simulated every 25 °C. Growth is the metal's atoms a nm² in the last cycle, and counts from 0.15. That deposit may then still be changing, by tenfold or more. What one reactant deposits otherwise is named at about that share, and etching is a net loss of the metal. Such rates assume an endless supply of gas. Self-limited growth needn't be saturated, since the cycle may clear the residues that stop a reactant by itself. A window is where growth is self-limited, the metal's share of the deposit is within 9 at.% of the film's, the precursor doesn't go on depositing with its residues, and no foreign solid is named. One is named only if it's favoured at the end of every dose (in unlimited growth, of the precursor's), among the elements and the incomplete set of compounds, nearly all binary, that were calculated. The face also has to hold over one atom a nm² of each of its foreign elements, even if only in whole ligands, so a solid may be favoured within a window too. Of several, the one that gains most for each of its atoms is named, though another may be more stable. All four functionals put every checked deposition from a halide, a carbonyl or RuO4 too far uphill, by about half of its enthalpy's mean size, so a lack of growth, or etching, may be false even where they agree.", "doubt": "Any metal from the precursor by itself grows at this compound face's rates, though it would soon cover the face, so such growth may be false. The precursor's carbon has no sink in the model's main runs, so any that stays shuts the face, and limits the growth by assumption. A lack of deposition by the precursor alone, or a window's upper end, is therefore no sign that it's stable. In the other limit, if its carbon can also become graphite with no barrier, which may be too easy, the precursor alone first goes on depositing at 475 °C in rev-vdW-DF2. Near or below the simulated amounts of N* and Si*, DFT's layers rebuild the face or react, so their saturation is unsure, and a real face may go on reacting.", "rev-vdW-DF2": {"Nb in a cycle": [0, 0, 0, 0, 0, 0.0063, 0.025], "Si in a cycle": [0, 0, 0.01, 0, 0, 0.013, 0.05], "Nb from the precursor alone, with no sink for its carbon": [0.013, 0, 0, 0, 0.0066, 0.01, 0.029], "Nb from the precursor alone, if its residues can form solids, and its carbon graphite, with no barrier": [0.014, 0, 0.0096, 0, 0, 0.019, 0.055], "C left in broken ligands by its first dose": [11, 12, 11, 8.0, 5.1, 4.0, 3.8], "at_400_°C_where_the_cycles_give_no_growth": {"left_on_each_nm2": {"Si*": 16, "CHC*": 2.0, "C2*": 1.2}, "most_limiting_step": "C2H2* → C2H2(g), in the dose and purge of SiH3CH3. Its barrier on the bare face is 2.67 eV. Made ten times faster both ways, it raises the growth a few cycles later from 0.025 to 0.082, the most of 25 tried that pile up no residue."}}, "r²SCAN+rVV10": {"°C": [100, 150, 200, 250, 300, 350, 400], "Nb in a cycle": [0, 0, 0, 0, 0, 0.015, 0.076], "Si in a cycle": [0, 0, 0, 0.021, 0, 0.03, 0.15], "Nb from the precursor alone, with no sink for its carbon": [0, 0.017, 0, 0, 0.018, 0.02, 0.087], "the same if its residues can form solids": [0, 0.018, 0, 0, 0, 0.025, 0.15], "Nb from the precursor alone, if its residues can form solids, and its carbon graphite, with no barrier": [0, 0.018, 0, 0.012, 0.029, 0.095, 0.21], "still_changing_in_the_last_cycle": "325 °C", "C left in broken ligands by its first dose": [12, 13, 13, 13, 9.3, 4.9], "at_400_°C_where_the_cycles_give_no_growth": {"left_on_each_nm2": {"Si*": 16, "CHC*": 3.1, "C2*": 0.3}, "most_limiting_step": "C2H2* → C2H2(g), in the dose and purge of SiH3CH3. Its barrier on the bare face is 2.96 eV. Made ten times faster both ways, it raises the growth a few cycles later from 0.076 to 0.17, the most of 25 tried that pile up no residue."}}, "optB88-vdW": {"°C": [100, 150, 200, 250, 300, 350, 400], "Nb in a cycle": [0, 0, 0, 0, 0, 0.024, 0.091], "Si in a cycle": [0, 0, 0.0053, 0, 0, 0.049, 0.18], "Nb from the precursor alone, with no sink for its carbon": [0.014, 0, 0, 0, 0.013, 0.03, 0.11], "the same if its residues can form solids": [0.015, 0, 0, 0, 0.0064, 0.073, 0.19], "Nb from the precursor alone, if its residues can form solids, and its carbon graphite, with no barrier": [0.015, 0, 0.019, 0.0079, 0.02, 0.088, 0.21], "still_changing_in_the_last_cycle": "225 °C", "C left in broken ligands by its first dose": [12, 13, 12, 13, 8.8, 4.7, 3.9], "at_400_°C_where_the_cycles_give_no_growth": {"left_on_each_nm2": {"Si*": 16, "CHC*": 2.5, "C2*": 0.73}, "most_limiting_step": "C2H2* → C2H2(g), in the dose and purge of SiH3CH3. Its barrier on the bare face is 2.61 eV. Made ten times faster both ways, it raises the growth a few cycles later from 0.091 to 0.28, the most of 26 tried that pile up no residue."}}, "RPBE": {"°C": [100, 150, 200, 250, 300, 350, 400], "Nb in a cycle": [0, 0, 0, 0, 0, 0, 0], "Si in a cycle": [0, 0, 0, 0, 0, 0, 0], "Nb from the precursor alone, with no sink for its carbon": [0, 0, 0, 0, 0, 0, 0], "Nb from the precursor alone, if its residues can form solids, and its carbon graphite, with no barrier": [0, 0, 0, 0, 0, 0, 0], "C left in broken ligands by its first dose": [0, 0, 0, 0, 0, 0, 0], "at_400_°C_where_the_cycles_give_no_growth": {"left_on_each_nm2": {"Si*": 16, "C2*": 0.37, "C*": 0.062}}}, "rev-vdW-DF2, if every adsorbate crowds every other": {"50 to 100 °C": "no growth of NbSi2, with solid Si3N4 favoured", "125 °C": "no growth of NbSi2, with solid NbC favoured", "150 °C": "no growth of NbSi2, with solid Nb6C5 favoured", "175 to 200 °C": "no growth of NbSi2, with solid NbC favoured", "225 to 325 °C": "no growth of NbSi2, with solid Si3N4 favoured", "350 to 400 °C": "no growth of NbSi2, with solid SiC favoured", "425 to 650 °C": "no growth of NbSi2"}}, "one_simulated_cycle": {"about": "Only the largest amounts are given.", "doses": [{"dose": "Nb(N(CH3)2)5", "gases_given_off_less_taken_up": {"CH3NCH2(g)": 0.1, "H2(g)": 0.068, "Nb(N(CH3)2)5(g)": -0.025, "HCN(g)": 0.018, "C2H2(g)": 0.013}, "left_after_its_purge": {"Si*": 16, "CHC*": 2.1, "C2*": 1.2}, "change_in_solids": {"NbSi2(s)": 0.025}}, {"dose": "SiH3CH3", "gases_given_off_less_taken_up": {"H2(g)": 0.15, "SiH3CH3(g)": -0.05, "C2H2(g)": 0.023}, "left_after_its_purge": {"Si*": 16, "CHC*": 2.0, "C2*": 1.2}, "change_in_solids": {}}]}, "simulated_window_up_to_400_°C": {"rev-vdW-DF2": "none", "r²SCAN+rVV10": "none", "optB88-vdW": "none", "RPBE": "none", "agreement": "No functional has one.", "rev-vdW-DF2, if every adsorbate crowds every other": "none"}}